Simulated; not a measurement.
{"formula": "Ti4IrN2", "space_group": "Cmcm", "property": "Bader charges", "method": {"name": "r²SCAN, with Bader's analysis of the density", "program": "our DFT code", "known_error": "In our tests on over 100 crystals, our DFT code's and VASP's mean charges of an element differed by 0.01 e in the median, and by about 0.3 e at most, in perchlorates, where our DFT code's match a calculation with all the electrons."}, "notes": ["Sites are numbered by element in the order of the structure's list, and are given only where an element's atoms differ by 0.05 e or more.", "A Bader charge is not an oxidation state: in a salt it's usually smaller, and in an alloy it also counts how the atoms share the space.", "Our own script averages the atoms' charges, and gives any maximum of the density on a bond between two like atoms of a non-metal or metalloid to those atoms.", "Electrons between the atoms, as in an electride, count as an atom's unless the density has a maximum there.", "The values leave out spin–orbit coupling."], "structure": {"cell": {"a": 3.019, "b": 10.429, "c": 10.988}, "sites": [["Ti", "4a", 0, 0, 0], ["Ti", "4c", 0, 0.4151, 0.25], ["Ti", "8f", 0, 0.2638, 0.6048], ["Ir", "4c", 0, 0.1065, 0.25], ["N", "8f", 0, 0.3662, 0.0585]], "relaxed_in": "r²SCAN", "starting_structure": "a calculated one from the Alexandria database"}, "values": {"mean_charges_e": {"Ti": 1.5, "Ir": -2.26, "N": -1.87}, "charges_of_unlike_sites_e": {"Ti1": 1.69, "Ti2": 1.2, "Ti3": 1.55}, "mean_basin_volumes_Å3": {"Ti": 9.5, "Ir": 25.0, "N": 11.8}}, "ground_state": {"method": "r²SCAN", "program": "our DFT code", "energy_above_hull_meV_per_atom": 43, "magnetic_order": "none"}, "run_times": {"this_property": ["Our DFT code, r²SCAN single point with Bader charges (14 atoms, 576 k-points): 10 s on 16 vCPUs (AMD EPYC)."]}}